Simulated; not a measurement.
{"formula": "NiMnPdS4", "space_group": "Imma", "property": "relaxed structure and formation energy", "method": {"name": "r²SCAN", "program": "dft", "known_error": "On magnetic metals in our tests, it missed measured formation enthalpies by 0.08 eV per atom and volumes by 2% on average. Its competing phases and elements may have used any of our builds. Put on one zero, their energies agreed within 0.13 meV per atom in nine of ten, but about one magnetic run in fifty ended in another state."}, "notes": ["A learned potential took the relaxation's first steps, and DFT finished it. No distortion of lower symmetry was looked for, except any that an order of spins or orbitals brings, so the crystal may be unstable against one.", "The hull is built from a list of measured and predicted phases of these elements, in the same method. Most of those were relaxed by a learned potential and then loosely by DFT, which in a few left the potential's cell as it was.", "In our tests the cohesive energies of 22 transition metals missed by 0.4 eV per atom on average, and a compound carries its elements' errors in proportion.", "The states at the Fermi level are averaged over about 0.1 eV.", "A label such as S1 counts that element's sites, in the structure's order.", "Our list of phases has no other structure of this formula, so none was compared.", "Without a U, r²SCAN can turn an insulating sulfide or selenide with moments into a metal, as r²SCAN did GaV₄S₈ in our tests, though most such metals had no gap in HSE06 either.", "r²SCAN can give a metal moments that are too large, or that the real one lacks, and can choose the wrong order."], "structure": {"cell": {"a": 6.891, "b": 6.976, "c": 9.71}, "sites": [["Ni", "4a", 0, 0, 0], ["Mn", "4c", 0.25, 0.25, 0.25], ["Pd", "4e", 0, 0.25, 0.6257], ["S", "8h", 0, 0.0217, 0.2347], ["S", "8i", 0.2233, 0.25, 0.0103]], "relaxed_in": "r²SCAN", "before_relaxation": {"source": "a calculated one from the Alexandria database", "space_group": "Imma", "cell": {"a": 6.79, "b": 7.027, "c": 9.766}, "sites": [["Ni", "4a", 0, 0, 0], ["Mn", "4c", 0.25, 0.25, 0.25], ["Pd", "4e", 0, 0.25, 0.6277], ["S", "8h", 0, 0.0247, 0.2353], ["S", "8i", 0.2225, 0.25, 0.0136]]}}, "values": {"formation_energy_eV_per_atom": -0.564, "energy_above_hull_meV_per_atom": 73, "cohesive_energy_eV_per_atom": 3.96, "band_gap_eV": 0.0, "states_at_fermi_level_per_eV_per_atom": 0.39, "unenhanced_sommerfeld_coefficient_mJ_per_K2_per_mol_of_atoms": 0.92, "density_g_per_cm3": 4.96, "volume_Å3_per_atom": 16.67, "magnetic_order": "ferrimagnetic", "kind_of_order_is_decided_in_this_method": true, "net_moment_μB_per_formula_unit": 2.41, "dimensions_of_bonding": 3, "is_polar": false, "nearest_neighbours_Å": {"Ni–S": 2.28, "Pd–S": 2.32, "Mn–S": 2.33}, "neighbours": {"Ni": "6 S (2 at 2.28 and 4 at 2.33 Å) [NiS₆ octahedron, angles 83 to 97°]", "Mn": "6 S (2 at 2.33 and 4 at 2.35 Å) [MnS₆ octahedron, angles 83 to 97°]", "Pd": "4 S (2 at 2.32 and 2 at 2.33 Å) [PdS₄ tetrahedron]", "S1": "1 Ni at 2.28 Å, 1 Pd at 2.33 Å and 2 Mn at 2.35 Å", "S2": "1 Pd at 2.32 Å, 2 Ni at 2.33 Å and 1 Mn at 2.33 Å"}, "shortest_distances_of_other_pairs_Å": {"Mn–Mn": 3.45, "Ni–Mn": 3.45, "Ni–Ni": 3.49}, "lowest_mixture_of_other_formulas": [{"formula": "NiS2", "space_group": "Pa-3", "share_of_atoms": 0.429, "formation_energy_eV_per_atom": -0.429, "structure_is_from": "the Materials Project"}, {"formula": "MnS", "space_group": "F-43m", "share_of_atoms": 0.286, "formation_energy_eV_per_atom": -1.12, "structure_is_from": "the Materials Project"}, {"formula": "PdS", "space_group": "P4_2/m", "share_of_atoms": 0.286, "formation_energy_eV_per_atom": -0.467, "structure_is_from": "the Materials Project"}], "energy_above_that_mixture_meV_per_atom": 73}, "notes_on_the_results": {"notes": ["Through its 6 S, Ni shares edges with 2 Ni and 4 Mn, and corners with 6 Pd. Through its 6 S, Mn shares edges with 4 Ni and 2 Mn, and corners with 6 Pd. Through its 4 S, Pd shares corners with 6 Ni and 6 Mn.", "The formation energy is relative to ferromagnetic fcc Ni, antiferromagnetic δ-Mn (lower in r²SCAN than its usual form), fcc Pd (ferromagnetic in r²SCAN, unlike the real metal; the moments lower that metal by about 10 meV per Pd atom) and orthorhombic S₈.", "The MnS in the mixture lies 45 meV per atom below its usual form, which is in space group Fm-3m (COD 9008675)."]}, "run_times": {"relaxation_and_ground_state": ["The learned potential PET-OMat, first guess at the structure, which DFT may not use (14 atoms): 13 s on 4 vCPUs (AMD EPYC).", "r²SCAN single point (14 atoms, 48 k-points, spin-polarised): 67 s on 4 vCPUs (AMD EPYC).", "r²SCAN relaxation, 3 runs (spin-polarised): from 22 s (14 atoms, 192 k-points, 6 steps) to 58 s (28 atoms, 100 k-points, 5 steps) on 16 vCPUs (AMD EPYC), summing to 1.7 min.", "r²SCAN single point (14 atoms, 192 k-points, light settings): 14 s on 4 vCPUs (AMD EPYC).", "r²SCAN single point, 16 runs (spin-polarised): from 9 s (14 atoms, 192 k-points, light settings) to 75 s (28 atoms, 256 k-points) on 16 vCPUs, summing to 9.5 min.", "r²SCAN single point with band energies (14 atoms, 8×8×8 k-mesh, bands at 176 k-points, spin-polarised): 30 s on 16 vCPUs (AMD EPYC).", "Together these used 3.2 vCPU-hours."]}}